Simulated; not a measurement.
{"formula": "Cu3MgFe2O8", "space_group": "R-3m", "property": "magnetic ground state among collinear orders", "method": {"name": "r²SCAN", "program": "dft", "known_error": "On oxides and halides that come out as metals without a U in our tests, it told rightly whether a magnet has a net moment or is an antiferromagnet in 25 of 44, and gave moments to 32 of 38 that have no magnetic order. Its competing phases and elements may have used any of our builds. Put on one zero, their energies agreed within 0.13 meV per atom in nine of ten, but about one magnetic run in fifty ended in another state."}, "notes": ["The moments are spins alone, and a site's is that within a sphere whose radius is about 0.4 of its atom's shortest bond.", "A label such as O1 counts that element's sites, in the structure's order.", "The polarisation is averaged over about 0.1 eV.", "r²SCAN binds monovalent Cu in oxides too weakly against divalent Cu and the metal, by about 0.1 eV for each Cu atom in our test against measurement. So it makes Cu₂O unstable against CuO and Cu, though the real one is stable.", "Without a U, r²SCAN can turn an insulating oxide or halide with moments into a metal.", "r²SCAN can give a metal moments that are too large, or that the real one lacks, and can choose the wrong order."], "caution": "Some of these results are doubtful; see the notes after them.", "structure": {"cell": {"a": 5.845, "c": 14.303}, "sites": [["Cu", "9d", 0.5, 0, 0.5], ["Mg", "3a", 0, 0, 0], ["Fe", "6c", 0, 0, 0.379], ["O", "6c", 0, 0, 0.2492], ["O", "18h", 0.1592, 0.8408, 0.0887]], "relaxed_in": "r²SCAN", "starting_structure": "a calculated one, made by putting other elements into a structure from the Materials Project or the Crystallography Open Database and relaxing it with the learned potential PET-OMat"}, "values": {"magnetic_order": "ferrimagnetic", "kind_of_order_is_decided_in_this_method": true, "net_moment_μB_per_formula_unit": 5.0, "magnetisation_T": 0.41, "site_moments_μB": {"Cu": -0.8, "Fe": 3.49, "O1": -0.13, "O2": -0.05}, "spin_polarisation_at_fermi_level_percent": 100, "whole_band_gap_of_the_insulating_spin_eV": 1.77, "list_of_orders": [{"order": "the ground state's order (spins opposed in none of the Cu–Cu pairs at 2.95 Å, all of the Cu–Fe pairs at 3.41 Å, all at 3.52 Å and none of the Fe–Fe pairs at 3.67 Å)", "energy_meV_per_magnetic_atom": -216}, {"order": "spins opposed in none of the Cu–Cu pairs at 2.95 Å, all of the Cu–Fe pairs at 3.41 Å, none at 3.52 Å and all of the Fe–Fe pairs at 3.67 Å", "energy_meV_per_magnetic_atom": -162}, {"order": "spins opposed in 2/3 of the Cu–Cu pairs at 2.95 Å, 2/3 of the Cu–Fe pairs at 3.41 Å, 2/3 at 3.52 Å and none of the Fe–Fe pairs at 3.67 Å", "energy_meV_per_magnetic_atom": -130}, {"order": "parallel spins (1.0 μB on Cu)", "energy_meV_per_magnetic_atom": 0}]}, "ground_state": {"method": "r²SCAN", "program": "dft", "energy_above_hull_meV_per_atom": 4}, "notes_on_the_results": {"notes": ["By their coarse meshes of k-points, the list's energies can be several meV off.", "Spins are parallel out to 2.92 Å, and opposed in all of the Cu–Fe pairs at 3.40 Å and in none of the Fe–Fe pairs at 3.46 Å.", "This is the lowest state found from 15 collinear starts. The list's distances and energies, per Cu or Fe atom, are from rougher runs with fewer k-points, on the structure relaxed from parallel spins. With the two compared states relaxed and with the full k-points, this state lies 249 meV per Cu or Fe atom below parallel spins. The list leaves out further states, from −114 up.", "It is a half-metal, with its gap in the minority spin."]}}